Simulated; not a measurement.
{"formula": "K2SO4", "space_group": "Pnma", "property": "the elastic constants, and the bulk, shear and Young's moduli, in HSE06+D3", "method": {"name": "small strains in HSE06, starting from the crystal as relaxed in HSE06+D3", "program": "dft", "run_in": "HSE06+D3", "as_run": ["The DFT code strained the relaxed crystal in HSE06+D3. Its stresses are corrected for a coarse k-mesh by runs of r²SCAN+rVV10."], "in_general": "The crystal is relaxed in HSE06, with D3 dispersion if its ground state is in HSE06+D3 or has layers, chains or molecules, and strained slightly along each independent direction, in its magnetic order. Each cell's atoms are relaxed on a coarse k-mesh, and r²SCAN's change of stress on a fine one corrects for that, except in magnetic, correlated or nearly gapless insulators. The moduli are Hill's means at 0 K. The DFT code relaxes the crystal and each strained cell's atoms, and gives the stresses. Our own scripts combine them and fit the constants."}, "notes": ["The DFT code strained the relaxed crystal in HSE06+D3. Its stresses are corrected for a coarse k-mesh by runs of r²SCAN+rVV10."], "structure": {"cell": {"a": 7.378, "b": 5.686, "c": 9.95}, "sites": [["K", "4c", 0.0122, 0.25, 0.2023], ["K", "4c", 0.3291, 0.25, 0.9103], ["S", "4c", 0.2673, 0.25, 0.5797], ["O", "4c", 0.2016, 0.25, 0.4392], ["O", "4c", 0.4662, 0.25, 0.5835], ["O", "8d", 0.1971, 0.0382, 0.648]], "relaxed_in": "HSE06+D3", "starting_structure": "a measured one from the Crystallography Open Database"}, "values": {"bulk_modulus_in_HSE06+D3_in_GPa": 37, "shear_modulus_in_HSE06+D3_in_GPa": 20, "Young's_modulus_in_HSE06+D3_in_GPa": 50}, "notes_on_the_results": {"notes": ["Elastic constants in GPa (atoms relaxed under strains of about 1%, x along a and y in the plane of a and b): C₁₁ = 69.2, C₁₂ = 24.7, C₁₃ = 22.7, C₂₂ = 59.4, C₂₃ = 21.3, C₃₃ = 65.5, C₄₄ = 14.0, C₅₅ = 22.7, C₆₆ = 21.7.", "A polycrystal, by Hill's mean: bulk modulus 36.7 GPa, shear modulus 19.7 GPa, Young's modulus 50.1 GPa, Poisson's ratio 0.27.", "Held at the hybrid's lattice and not its own, and with its atoms relaxed, r²SCAN+rVV10 gives a bulk modulus of 38.9 GPa and a shear modulus of 21.5 GPa."]}, "run_times": {"this_calculation": ["r²SCAN+rVV10 relaxation in a fixed cell for the elastic constants, 7 runs (28 atoms, 48 k-points): from 40 s (6 steps) to 94 s (5 steps) on 16 vCPUs, summing to 6.8 min.", "HSE06+D3 relaxation in a fixed cell for the elastic constants, 6 runs (28 atoms, 8 k-points): from 2.3 min (5 steps) to 5.7 min (8 steps) on 16 vCPUs, summing to 22 min.", "r²SCAN+rVV10 single point for the elastic constants, 6 runs (28 atoms, 8 k-points): 12 to 35 s each on 4 vCPUs, summing to 2.0 min.", "r²SCAN+rVV10 single point for the elastic constants, 6 runs (28 atoms, 48 k-points): 7 to 12 s each on 16 vCPUs, summing to 53 s.", "Together these used 8.0 vCPU-hours."]}}